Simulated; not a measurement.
{"formula": "CrFe6Ge", "space_group": "Pm-3", "property": "orbital make-up of the electronic states", "method": {"name": "r²SCAN, with Löwdin's projections of the states", "program": "our DFT code", "known_error": "In our tests on 61 crystals, our DFT code and VASP agreed within 0.05 eV on a centre and 1 point on a share nine times in ten, but another choice of orbitals often changes a share by 10 to 60% of itself, and typically moves a centre by 0.1 eV, or by 0.3 for an early metal's d and 0.7 for a metal's p."}, "notes": ["Our DFT code projects the states on free atoms' orbitals, made orthogonal by Löwdin's method, and our own script averages over energy, so counts and shares are approximate.", "A shell's centre is the mean energy of the middle 80% of its filled states, over all its element's atoms, and its marks are the means around their 10% and 90% points. Its count includes its share of the bonds, so a formally empty shell has one too.", "Energies are from the Fermi level, and states are counted down to −12 eV, or −17 for Cr 3d, Ge 4s and Ge 4p. A shell may have gaps between its marks, so its centre is a mean and needn't be a level. Weight in a distant band can pull a mark far out, and the centre too.", "Densities of states are of both spins, and are converged to about 5%, except beside narrow peaks and in dips. Those at the Fermi level are averaged over about 0.1 eV, so beside a steep edge they take in its tail.", "The rest of the states lies in shells that aren't named, such as most elements' outer s, or in no orbital, as between the atoms. Most metals' empty p shells aren't projected on, so their neighbours' counts and shares take in part of that weight.", "The remaining notes are on the crystal's structure and ground state.", "r²SCAN puts the magnetic metals Cr, Fe and Co too low in energy beside many of their compounds, so one that has been made can seem unstable, most of all where that element is among its competing phases.", "r²SCAN can give a metal moments that are too large, or that the real one lacks, and can choose the wrong order."], "structure": {"cell": {"a": 4.623}, "sites": [["Cr", "1a", 0, 0, 0], ["Fe", "6f", 0.2482, 0, 0.5], ["Ge", "1b", 0.5, 0.5, 0.5]], "relaxed_in": "r²SCAN", "starting_structure": "a calculated one from the Alexandria database"}, "values": {"filled_shells": {"Cr 3d": {"electrons_per_atom": 5.0, "centre_eV": -2.84, "lower_mark_eV": -4.4, "upper_mark_eV": -0.9}, "Fe 3d": {"electrons_per_atom": 6.7, "centre_eV": -2.88, "lower_mark_eV": -4.8, "upper_mark_eV": -1.0}, "Ge 4s": {"electrons_per_atom": 1.5, "centre_eV": -9.85, "lower_mark_eV": -11.2, "upper_mark_eV": -3.2}, "Ge 4p": {"electrons_per_atom": 3.3, "centre_eV": -4.61, "lower_mark_eV": -6.8, "upper_mark_eV": -1.6}}, "states_at_the_fermi_level_per_eV_per_atom": 0.59, "mean_states_per_eV_per_atom_in_ranges_from_the_fermi_level": {"−1.5 to 0 eV": 0.8, "−0.3 to 0 eV": 0.51, "0 to 0.3 eV": 0.64, "0 to 1.5 eV": 0.79}, "shares_at_the_fermi_level_percent": {"Fe 3d": 65, "Cr 3d": 13, "Ge 4p": 6, "Ge 4s": 1, "the rest": 15}, "states_at_the_fermi_level_per_eV_per_atom_of_its_element": {"Cr 3d": 0.62, "Fe 3d": 0.52, "Ge 4s": 0.028, "Ge 4p": 0.28}}, "ground_state": {"method": "r²SCAN", "program": "our DFT code", "energy_above_hull_meV_per_atom": 105, "magnetic_order": "ferrimagnetic"}, "notes_on_the_results": {"notes": ["Within 1.5 eV of the Fermi level the density of states, per eV and atom and averaged over about 0.1 eV, is highest (1.53) at the lower end of that range. Within 1.5 eV of the Fermi level it is lowest (0.45) at −0.20 eV."]}, "run_times": {"this_property": ["Our DFT code, r²SCAN single point with density of states (8 atoms, 8×8×8 k-mesh, 14×14×14 k-mesh for the density of states, spin-polarised): 21 s on 16 vCPUs (Intel Xeon)."]}}